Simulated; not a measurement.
{"formula": "KBeCrS3", "space_group": "Cmcm", "property": "Bader charges", "method": {"name": "r²SCAN, with Bader's analysis of the density", "program": "our DFT code", "known_error": "In our tests on over 100 crystals, our DFT code's and VASP's mean charges of an element differed by 0.01 e in the median, and by about 0.3 e at most, in perchlorates, where our DFT code's match a calculation with all the electrons."}, "notes": ["Sites are numbered by element in the order of the structure's list, and are given only where an element's atoms differ by 0.05 e or more.", "A Bader charge is not an oxidation state: in a salt it's usually smaller, and in an alloy it also counts how the atoms share the space.", "Our own script averages the atoms' charges, and gives any maximum of the density on a bond between two like atoms of a non-metal or metalloid to those atoms.", "The remaining notes are on the crystal's structure and ground state.", "r²SCAN can choose the wrong magnetic order, or give one to a crystal that really has none."], "caution": "The crystal's structure or ground state is in some doubt; see the notes after the results.", "values": {"mean_charges_e": {"K": 0.84, "Be": 1.68, "Cr": 1.43, "S": -1.31}, "charges_of_unlike_sites_e": {"S1": -1.38, "S2": -1.28}, "mean_basin_volumes_Å3": {"K": 20.4, "Be": 2.0, "Cr": 9.7, "S": 28.3}}, "structure": {"cell": {"a": 3.561, "b": 14.018, "c": 9.373}, "sites": [["K", "4c", 0, 0.2574, 0.25], ["Be", "4c", 0, 0.5347, 0.25], ["Cr", "4a", 0, 0, 0], ["S", "4c", 0, 0.9455, 0.25], ["S", "8f", 0, 0.3894, 0.5602]], "relaxed_in": "r²SCAN", "starting_structure": "a calculated one from the Open Quantum Materials Database"}, "ground_state": {"method": "r²SCAN", "program": "our DFT code", "energy_above_hull_meV_per_atom": 0, "magnetic_order": "antiferromagnetic"}, "notes_on_the_results": {"notes": ["The remaining notes are on the crystal's structure and ground state.", "Without a U, the gap in r²SCAN of a compound with moments on an open d shell can be several times too narrow."]}, "run_times": {"this_property": ["Our DFT code, r²SCAN single point with Bader charges (12 atoms, 180 k-points, spin-polarised): 26 s on 16 vCPUs (Intel Xeon)."]}}